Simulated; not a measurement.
{"formula": "CdCr4Se8", "space_group": "F-43m", "property": "relaxed structure and formation energy", "method": {"name": "r²SCAN", "program": "dft", "known_error": "On magnetic metals in our tests, it missed measured formation enthalpies by 0.08 eV per atom and volumes by 2% on average. Its competing phases and elements may have used any of our builds. Put on one zero, their energies agreed within 0.13 meV per atom in nine of ten, but about one magnetic run in fifty ended in another state."}, "notes": ["A learned potential took the relaxation's first steps, and DFT finished it. No distortion of lower symmetry was looked for, except any that an order of spins or orbitals brings, so the crystal may be unstable against one.", "The hull is built from a list of measured and predicted phases of these elements, in the same method. Most of those were relaxed by a learned potential and then loosely by DFT, which in a few left the potential's cell as it was.", "In our tests the cohesive energies of 22 transition metals missed by 0.4 eV per atom on average, and a compound carries its elements' errors in proportion.", "The states at the Fermi level are averaged over about 0.1 eV.", "A label such as Se1 counts that element's sites, in the structure's order.", "The formation energy is relative to hcp Cd, antiferromagnetic bcc Cr and trigonal Se.", "Our list of phases has no other structure of this formula, so none was compared.", "Without a U, r²SCAN can turn an insulating sulfide or selenide with moments into a metal, as r²SCAN did GaV₄S₈ in our tests, though most such metals had no gap in HSE06 either.", "r²SCAN can give a metal moments that are too large, or that the real one lacks, and can choose the wrong order."], "values": {"formation_energy_eV_per_atom": -0.729, "energy_above_hull_meV_per_atom": 43, "cohesive_energy_eV_per_atom": 3.44, "band_gap_eV": 0.0, "states_at_fermi_level_per_eV_per_atom": 0.19, "unenhanced_sommerfeld_coefficient_mJ_per_K2_per_mol_of_atoms": 0.44, "density_g_per_cm3": 5.42, "volume_Å3_per_atom": 22.43, "magnetic_order": "ferromagnetic", "kind_of_order_is_decided_in_this_method": true, "net_moment_μB_per_formula_unit": 10.04, "dimensions_of_bonding": 3, "is_polar": false, "nearest_neighbours_Å": {"Cr–Se": 2.5, "Cd–Se": 2.55}, "neighbours": {"Cd": "4 Se at 2.55 Å [CdSe₄ tetrahedron]", "Cr": "6 Se (3 at 2.50 and 3 at 2.57 Å) [CrSe₆ octahedron, angles 79 to 95°]", "Se1": "1 Cd at 2.55 Å and 3 Cr at 2.57 Å", "Se2": "3 Cr at 2.50 Å"}, "shortest_distances_of_other_pairs_Å": {"Cr–Cr": 3.51}, "lowest_mixture_of_other_formulas": [{"formula": "CdCr2Se4", "space_group": "Fd-3m", "share_of_atoms": 0.538, "formation_energy_eV_per_atom": -0.84, "structure_is_from": "the Materials Project"}, {"formula": "Cr2Se3", "space_group": "R-3", "share_of_atoms": 0.385, "formation_energy_eV_per_atom": -0.834, "structure_is_from": "the Materials Project"}, {"formula": "Se", "share_of_atoms": 0.077}], "energy_above_that_mixture_meV_per_atom": 43}, "structure": {"cell": {"a": 10.527}, "sites": [["Cd", "4a", 0, 0, 0], ["Cr", "16e", 0.382, 0.382, 0.382], ["Se", "16e", 0.14, 0.14, 0.14], ["Se", "16e", 0.6194, 0.6194, 0.6194]], "relaxed_in": "r²SCAN", "before_relaxation": {"source": "a calculated one from the Alexandria database", "space_group": "F-43m", "cell": {"a": 10.55}, "sites": [["Cd", "4a", 0, 0, 0], ["Cr", "16e", 0.3834, 0.3834, 0.3834], ["Se", "16e", 0.1412, 0.1412, 0.1412], ["Se", "16e", 0.6197, 0.6197, 0.6197]]}}, "notes_on_the_results": {"notes": ["Through its 4 Se, Cd shares corners with 12 Cr. Through its 6 Se, Cr shares edges with 6 Cr, and corners with 3 Cd.", "The relaxed crystal is itself among the listed phases, one from Alexandria.", "It has no gap, as the valence and conduction bands overlap, by at least 0.51 eV."]}, "run_times": {"relaxation_and_ground_state": ["The learned potential PET-OMat, first guess at the structure, which DFT may not use (13 atoms): 10 s on 4 vCPUs (Intel Xeon).", "r²SCAN single point, 6 runs (13 atoms): from 11 s (5×5×5 k-mesh, light settings) to 39 s (5×5×5 k-mesh, spin-polarised, light settings) on 4 vCPUs, summing to 2.4 min.", "r²SCAN single point, 5 runs (26 atoms, spin-polarised): from 12 s (64 k-points, light settings) to 52 s (196 k-points) on 16 vCPUs (Intel Xeon), summing to 2.0 min.", "r²SCAN relaxation (13 atoms, 5×5×5 k-mesh, spin-polarised, 5 steps): 40 s on 4 vCPUs (Intel Xeon 6975P-C).", "r²SCAN single point with band energies, 2 runs (13 atoms, 7×7×7 k-mesh, spin-polarised): 99 s (bands at 47 k-points) and 1.9 min (bands at 12 k-points) on 4 vCPUs (Intel Xeon).", "r²SCAN single point with band energies (13 atoms, 7×7×7 k-mesh, bands at 108 k-points, spin-polarised): 22 s on 16 vCPUs (AMD EPYC).", "Together these used 66 vCPU-minutes."]}}